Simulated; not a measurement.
{"formula": "Nb1.5Ti1.5Se4", "space_group": "P6_3/m", "property": "random alloy", "of": {"alloy": "(Nb1-xTix)3Se4", "x": 0.5}, "method": {"name": "r²SCAN on a special quasirandom cell of 56 atoms, at 0 K and without the entropy of mixing", "program": "The DFT code, and icet 4.0 for the arrangement", "known_error": "We have no test on such alloys, and in our tests on eight alloys of two metals, the mixing energy missed the measured or fitted one by 17 meV per atom on average, and by 48 in Cu–Au."}, "notes": ["In our tests on metals, r²SCAN made strong magnets' moments 14% too large on average, and gave moments to many that have no magnetic order, which can also shift a mixing energy.", "Without a U, r²SCAN's gap in a compound with moments on an open d shell can be several times too narrow, or missing.", "The formation energy is relative to ω-Ti (lower in r²SCAN than its usual form), bcc Nb and trigonal Se."], "structure": {"cell": {"a": 10.001, "c": 3.545}, "sites": [[{"Nb": 0.5, "Ti": 0.5}, "6h", 0.4896, 0.1193, 0.25], ["Se", "2c", "1/3", "2/3", 0.25], ["Se", "6h", 0.346, 0.2929, 0.25]], "relaxed_in": "r²SCAN", "starting_structure": "one between the relaxed Nb3Se4 and Ti3Se4, both begun in the structure of Nb3Se4, which is a measured one from the Crystallography Open Database"}, "values": {"mixing_energy_meV_per_atom": 22.1, "interaction_parameter_eV_per_shared_site": 0.206, "formation_energy_eV_per_atom": -1.175, "net_spin_moment_μB_per_atom": 0.04, "mean_sizes_of_spin_moments_in_atomic_spheres_μB": {"Ti": 0.31, "Nb": 0.08}, "density_g_per_cm3": 5.7, "volume_Å3_per_atom": 21.93, "volume_above_vegards_law_percent": 0.1}, "ground_state": {"method": "r²SCAN", "program": "dft", "energy_above_hull_meV_per_atom": 24}, "notes_on_the_results": {"notes": ["The mixing energy takes the end members on the cell's own k-points, and would be 21.8 meV per atom with them on their usual meshes. In our tests on small cells of metals, the k-points left errors of up to 4 meV per atom in the mixing energy.", "The cell's spins were started in the ferrimagnetic order that was found for Ti3Se4. No other start was tried, so a lower state may exist, and a real alloy's spins may be disordered. The mixing energy is taken from each end member's own lowest state, which for Nb3Se4 has no moments.", "Of its spins, 2 of the 8 on Ti ended against the net moment, and 1 of the 8 on Ti had turned over.", "The structure is the supercell's average, in Nb3Se4's symmetry, and the atoms lie up to 0.22 Å from its sites. A learned potential took the relaxation's first steps, and DFT finished it."]}, "run_times": {"this_property": ["r²SCAN single point, 2 runs (14 atoms): 10 s (160 k-points, light settings) and 19 s (63 k-points, spin-polarised) on 4 vCPUs (AMD EPYC).", "r²SCAN single point, 3 runs (14 atoms): from 9 s to 9 s (both of those: 160 k-points, spin-polarised, light settings) on 16 vCPUs (AMD EPYC), summing to 27 s.", "r²SCAN relaxation (14 atoms, 176 k-points, 6 steps): 16 s on 16 vCPUs (AMD EPYC).", "r²SCAN single point with band energies (14 atoms, 176 k-points, bands at 122 k-points): 21 s on 16 vCPUs (AMD EPYC).", "The learned potential PET-MAD, first guess at the structure, which DFT may not use (14 atoms): 14 s on 4 vCPUs (AMD EPYC).", "r²SCAN single point, 5 runs (14 atoms): from 15 s (160 k-points, light settings) to 1.9 min (320 k-points) on 4 vCPUs, summing to 4.3 min.", "r²SCAN single point, 16 runs: from 7 s (14 atoms, 350 k-points) to 17 min (56 atoms, 80 k-points, spin-polarised) on 16 vCPUs, summing to 29 min.", "r²SCAN relaxation, 6 runs: from 18 s (14 atoms, 176 k-points, 5 steps) to 40 min (56 atoms, 48 k-points, spin-polarised, 7 steps) on 16 vCPUs (Intel Xeon), summing to 52 min.", "r²SCAN single point with band energies (14 atoms, 350 k-points, bands at 212 k-points, spin-polarised): 49 s on 16 vCPUs (AMD EPYC).", "The learned potential PET-OMat, relaxations of the shaken end members, with the choice of their supercell (56 atoms): 38 s on 4 vCPUs (AMD EPYC).", "icet and the learned potential PET-OMat, search for a special quasirandom structure, and its relaxation to start DFT from (56 atoms): 43 s on 4 vCPUs (AMD EPYC).", "r²SCAN relaxation, unconverged, 2 runs (56 atoms, 48 k-points, spin-polarised, 6 steps): 10 to 56 min each on 16 vCPUs.", "Together these used 40 vCPU-hours.", "Its runs, timed or not, include those on its pure end members."]}}